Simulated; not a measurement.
{"formula": "Mg2VN3", "space_group": "Cmc2_1", "property": "band gap under pressure", "method": {"name": "r²SCAN, from cells of slightly less and more volume with the shape and atoms relaxed, at 0 K", "program": "dft", "known_error": "In our tests of r²SCAN on nine mostly stiff crystals without moments, the gap's dE/d ln V was on average 1.0 eV from the measured one and its dE/dP 7 meV per GPa, though a soft crystal's error per GPa can be many times that."}, "notes": ["The remaining notes are on the crystal's structure and ground state.", "The gap in r²SCAN is typically 20 to 30% too narrow, by our tests."], "caution": "Some of these results are doubtful; see the notes after them.", "values": {"gap_slope_with_pressure_meV_per_GPa": -0.9, "gap_slope_with_log_volume_eV": 0.12, "least_direct_gap_slope_with_log_volume_eV": -1.12, "hydrostatic_bulk_modulus_GPa": 129}, "structure": {"cell": {"a": 9.849, "b": 5.788, "c": 5.05}, "sites": [["Mg", "8b", 0.1648, 0.1661, 0], ["V", "4a", 0, 0.3361, 0.4943], ["N", "4a", 0, 0.3641, 0.1296], ["N", "8b", 0.1484, 0.1839, 0.5824]], "relaxed_in": "r²SCAN", "starting_structure": "a calculated one from the Materials Project"}, "ground_state": {"method": "r²SCAN", "program": "dft", "energy_above_hull_meV_per_atom": 0, "band_gap_eV": 2.2, "magnetic_order": "none"}, "notes_on_the_results": {"notes": ["With 2% less and more volume (steps of 0.02 in ln V), and the shape and atoms relaxed, the pressure changes by +2.60 and −2.58 GPa, which is a bulk modulus of 129 GPa. Each 1% of volume changes a by 0.17%, b by 0.10% and c by 0.72%.", "The r²SCAN gap changes by −2 meV when squeezed and by +3 meV when stretched, so dE/d ln V is 0.12 eV and dE/dP is −0.9 meV per GPa.", "The least direct gap changes by +23 meV when squeezed and by −22 meV when stretched, so its dE/d ln V is −1.12 eV and its dE/dP is 8.7 meV per GPa.", "A slope of under 1 eV in the volume is within the method's error, so even its sign is unsure."]}, "run_times": {"this_property": ["r²SCAN relaxation in a fixed cell, 4 runs (12 atoms, 256 k-points): from 26 s to 60 s (both of those: 5 steps) on 4 vCPUs, summing to 2.9 min.", "r²SCAN relaxation in a fixed cell, 4 runs (12 atoms, 256 k-points): from 14 s (2 steps) to 18 s (4 steps) on 16 vCPUs (AMD EPYC), summing to 62 s.", "r²SCAN single point with band energies, 3 runs (12 atoms, 72 k-points, bands at 52 k-points): 16 to 19 s each on 4 vCPUs (AMD EPYC), summing to 52 s.", "Together these used 32 vCPU-minutes."]}}